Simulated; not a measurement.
{"defect": "a vacancy of As", "place": "9.4 Å into the GaAs from interface 1, the upper As-terminated (001) face of GaAs under Al₂O₃", "stack": "Al₂O₃ on As-terminated GaAs(001)", "series": ["the As vacancy in a stack of Al₂O₃ on As-terminated GaAs(001), by its depth at interface 1, the upper As-terminated (001) face of GaAs under Al₂O₃"], "model": "The clean cell has 242 atoms and is 11.3 × 11.3 Å in the plane. It repeats 19 Å of GaAs and 12 Å of amorphous Al₂O₃, with no vacuum. The cell is a periodic stack of 19 Å of GaAs(001), at its own r²SCAN lattice in the plane, and 12 Å of amorphous Al₂O₃, of about 3.1 g/cm³. The channel's two faces have 12 As–Al and 4 As–H bonds, and 4 As–As between their own atoms. The film has just enough oxygen to close every shell. The learned potentials NEP89 and PET-MAD melted the film and cooled it over about 110 ps, with restraints that kept the faces' chosen bonds, the layers and a small dipole, and kept it from crystallising. It was chosen from several such quenches for a clean gap and a weak field in the channel, in r²SCAN. r²SCAN made and undid 24 defects in it, to let it settle, and relaxed its atoms and its period. A real interface has many local structures, and this is only one model. Its faces' As was allowed to bond to the film's metal but not to O, which sets a large dipole. Eight As atoms there are threefold. In HSE06 the film's bands, and probably its defects' levels with them, lie 1.0 eV lower against the channel than on a cation-terminated (001) face, and the barrier for electrons is 0.4 eV in place of 1.4. Measured barriers are nearer the latter.", "method": "Plane-wave PAW DFT in our DFT code, with waves that fade out about a cutoff of 510 eV and end at 561, the one k-point (¼, ¼, ¼) and 0.01 eV of Gaussian smearing. The meta-GGA r²SCAN and the screened hybrid HSE06 each relaxed all the atoms, at a fixed lattice. The learned potential PET-MAD, which knows no charge, relaxed 72 starts near this site and proposed 32 forms. Rough neutral single points, and then the relaxed states' orbitals, suggested which charges could be stable with the Fermi level between about -0.2 and 1.5 eV on HSE06's scale below. No charge past ±4 was tried, nor past ±2 in a cell that differs from the clean one only by an O atom or an added H. r²SCAN relaxed the likeliest forms, and some that were built by rule, with the charge +3, +2, +1, 0, −1, −2, −3 or −4. In each charge that it held, it also relaxed any new form among the lowest two that another learned potential found from those forms and 32 or more distortions. That search had two rounds, whose starts and forms are counted together, repeats included. The second had more and other distortions, and handed up to twice as many forms to r²SCAN. HSE06 relaxed the lowest of them and further starts, with the charge +3, +2, +1, 0, −1, −2 or −3. Each charge's lowest state was then solved again, in every functional, with a free spin and a search for lower electronic states. A charge counts only if it stays at the defect. Its periodic images are removed by this study's own solution of Komsa and Pasquarello's model, with a Gaussian charge and a fitted dipole between layers of calculated permittivity, lined up at the far atoms. As a check, HSE06 relaxed each state again in a cell of twice the area, without that search. A layer's band edges are calculated apart, in the same functional on a k-mesh, and lined up by the potential at its inner atoms. They are the bulk material's, and lack a thin layer's confinement, though a monolayer's are those of the lone sheet. A crystal's have r²SCAN's shift from spin–orbit coupling, which nothing else has, and a glass's lie in the tails of its bands. No energy has vibrations or temperature.", "known_errors": "Against 10 measured levels of dangling bonds at Si and SiC under SiO₂, HSE06 was 0.58 eV off on average (28% of the gap). That failed our check, as it did no better between like cases than predicting no change. On Si its +1/0 levels were on average 0.31 eV too low (28%), and its 0/−1 levels 0.13 eV too high (12%). On SiC those of a C adatom over a second-layer C, which may not be the measured centre, were 2.01 eV too high (62%). Against 46 measured levels of main-group defects in bulk crystals, placed in the middle of such stacks' channels, HSE06 gave a value for 43, and was 0.13 eV off on average (7% of the gap). That missed our marks, but beat predicting no change between like cases. Against 24 measured levels of transition metals placed likewise, HSE06 was 0.18 eV off on average (13% of the gap). That passed our check. Against 9 measured levels in insulators, which are less surely assigned, HSE06 gave a value for 7, and was 0.54 eV off on average (8% of the insulator's calculated gap), mostly too low. That missed our marks, but beat predicting no change between like cases. Against 36 measured valence offsets at insulators, HSE06 was 0.73 eV off on average (36% of their size), mostly too low. That missed our marks, but beat predicting no change between like cases. HSE06's isotropic hyperfine couplings were a median of 22% from 9 measured ones. That missed our marks, but beat predicting no change between like cases. This stack's HSE06 barrier for holes from GaAs into amorphous Al₂O₃, as a mean over its interfaces, is 1.01 eV (36%) over the median of 3 laboratories' measurements, which span 0.7 eV. This stack's HSE06 barrier for electrons from the valence edge of GaAs into amorphous Al₂O₃, as a mean over its interfaces, is 1.87 eV (54%) under the median of 2 laboratories' measurements. A 4×4 k-mesh moved r²SCAN's formation energies of seven defects by up to 0.03 eV (about 1%) in a stack on Si that is 12 Å wide, and a Si vacancy's by 0.18 eV (about 5%) in one of 11 Å. The search for forms had one round unless the method says two, and it can miss a lower one, above all in a glass. After one round, a harder search put some charge over 0.1 eV lower in r²SCAN in 18 of 70 random defects, by 0.55 eV on average (19% of those formation energies) and up to 1.3. After two, a third round did so in 8 of 50 others, by 0.47 eV on average (23% of those formation energies) and up to 1.0. A state with fewer than two unpaired electrons had our DFT code's light search for lower electronic states, and its standard one lowered none of 180 such states. In 139 defects, VASP's r²SCAN levels on the same structures differed by 0.02 eV on average (0.8% of the first layer's HSE06 gap).", "notes": ["In HSE06's charge −2 and −3 a neighbouring Ga has moved into the vacant site and left its own, which makes another defect. So a level between such a charge and another joins two different defects.", "In charge −2 the atoms ended in different forms in HSE06 and r²SCAN, so part of their difference is one of structure.", "A cell of twice the area moves HSE06's energy of charge −2 by +0.23 eV and −3 by +0.28 eV, so the values aren't converged to better than that.", "At a level outside the gap of GaAs, one of the two charges would in time give its carrier to those bands. It stays at the defect here, since this thin cell's gap is wider or its own atoms hold it."], "conventions": "Edges, levels and orbitals count from each functional's own valence edge of GaAs, where that layer comes nearest to the defect. A formation energy has the Fermi level there, and exchanges atoms with grey As. A solid element has its r²SCAN structure, with rVV10 for As, a dense k-mesh, and no spin unless it's Cr, Mn, Fe, Co or Ni. Atoms keep their numbers in the clean stack. The near atoms' places count from the defect's centre, with z across the layers. Each is at its periodic image nearest that, so a bond may cross the cell's edge. An IAO charge is an atom's charge in our DFT code's intrinsic atomic orbitals. A distortion includes any shift of whole layers against each other, which so small a cell can exaggerate.", "the_site_in_the_clean_stack_in_HSE06": {"atoms": [{"atom": "As53", "bonds_angstrom": ["Ga 2.446", "Ga 2.450", "Ga 2.452", "Ga 2.454"], "bond_angles_degrees": [108.3, 108.6, 109.3, 109.9, 110.0, 110.7], "iao_charge": -0.08}], "distances_between_its_neighbours_angstrom": [3.97, 3.98, 4.0, 4.02, 4.02, 4.03]}, "band_edges_eV": {"HSE06": {"GaAs": {"valence": 0.0, "conduction": 1.25}, "amorphous Al₂O₃": {"valence": -3.92, "conduction": 1.52}}, "HISS": {"GaAs": {"valence": 0.0, "conduction": 1.62}, "amorphous Al₂O₃": {"valence": -4.5, "conduction": 2.01}}, "TASK": {"GaAs": {"valence": 0.0, "conduction": 1.56}, "amorphous Al₂O₃": {"valence": -3.63, "conduction": 2.49}}, "r²SCAN": {"GaAs": {"valence": 0.0, "conduction": 0.85}, "amorphous Al₂O₃": {"valence": -3.29, "conduction": 1.08}}, "G₀W₀ from HSE06, in the bulk crystal, on HSE06's scale, with no like correction to the defect's levels": {"known_error": "G₀W₀'s edges aren't shown to be better than the hybrids'. It has no vertex terms or vibrations, its gap of Si is 1.41 eV, or 26% over the 1.12 measured at room temperature, and a start from r²SCAN made seven crystals' gaps 6 to 15% narrower.", "GaAs": {"valence": -0.58, "conduction": 0.91}}}, "lowest held charges as the Fermi level rises through the gap of GaAs": {"HSE06": ["+1", "−1", "−3"], "HISS": ["+3", "+1", "−1", "−3"], "TASK": ["+1", "−1", "−3"], "r²SCAN": ["+1", "−1", "−3"]}, "charge_transition_levels": [{"charges": "+3/+2", "eV": {"HSE06": 0.12, "HISS": 0.28, "TASK": -0.13, "r²SCAN": -0.14}, "against GaAs": {"in the gap": ["HSE06", "HISS"], "under the valence edge": ["TASK", "r²SCAN"]}, "in_HSE06": {"both_charges_can_be_the_lowest": false, "mass_weighted_distortion_angstrom_root_u": 5.1, "from the edges of GaAs, eV": {"over_valence": 0.12, "under_conduction": 1.13}, "from the edges of amorphous Al₂O₃, eV": {"over_valence": 4.04, "under_conduction": 1.4}, "at the fixed atoms of charge +3": {"vertical_level_eV": 0.49, "relaxation_energy_eV": 0.36}, "at the fixed atoms of charge +2": {"vertical_level_eV": -0.31, "relaxation_energy_eV": 0.43}, "eV in a cell of twice the area": 0.13}}, {"charges": "+3/+1", "eV": {"HSE06": -0.08, "HISS": 0.13, "TASK": -0.37, "r²SCAN": -0.3}, "against GaAs": {"under the valence edge": ["HSE06", "TASK", "r²SCAN"], "in the gap": ["HISS"]}, "in_HSE06": {"both_charges_can_be_the_lowest": true, "mass_weighted_distortion_angstrom_root_u": 14.3, "from the edges of GaAs, eV": {"over_valence": -0.08, "under_conduction": 1.33}, "from the edges of amorphous Al₂O₃, eV": {"over_valence": 3.84, "under_conduction": 1.6}, "eV in a cell of twice the area": -0.07}}, {"charges": "+2/+1", "eV": {"HSE06": -0.28, "HISS": -0.02, "TASK": -0.61, "r²SCAN": -0.46}, "against GaAs": {"under the valence edge": ["HSE06", "HISS", "TASK", "r²SCAN"]}, "in_HSE06": {"both_charges_can_be_the_lowest": false, "from the edges of GaAs, eV": {"over_valence": -0.28, "under_conduction": 1.53}, "from the edges of amorphous Al₂O₃, eV": {"over_valence": 3.63, "under_conduction": 1.8}, "at the fixed atoms of charge +2": {"vertical_level_eV": 0.44, "relaxation_energy_eV": 0.73}, "eV in a cell of twice the area": -0.27}}, {"charges": "+1/0", "eV": {"HSE06": 0.76, "HISS": 1.0, "TASK": 0.63, "r²SCAN": 0.48}, "against GaAs": {"in the gap": ["HSE06", "HISS", "TASK", "r²SCAN"]}, "in_HSE06": {"both_charges_can_be_the_lowest": false, "mass_weighted_distortion_angstrom_root_u": 5.9, "note": "The two charges differ in their bonds, so the distortion and any relaxation energy include that rebonding, which may have a barrier.", "from the edges of GaAs, eV": {"over_valence": 0.76, "under_conduction": 0.49}, "from the edges of amorphous Al₂O₃, eV": {"over_valence": 4.67, "under_conduction": 0.76}, "at the fixed atoms of charge +1": {"relaxation_energy_eV": 0.39}, "at the fixed atoms of charge 0": {"vertical_level_eV": 0.38, "relaxation_energy_eV": 0.38}, "eV in a cell of twice the area": 0.82}}, {"charges": "+1/−1", "eV": {"HSE06": 0.71, "HISS": 0.96, "TASK": 0.48, "r²SCAN": 0.46}, "against GaAs": {"in the gap": ["HSE06", "HISS", "TASK", "r²SCAN"]}, "in_HSE06": {"both_charges_can_be_the_lowest": true, "mass_weighted_distortion_angstrom_root_u": 15.0, "note": "The two charges differ in their bonds, so the distortion and any relaxation energy include that rebonding, which may have a barrier.", "from the edges of GaAs, eV": {"over_valence": 0.71, "under_conduction": 0.54}, "from the edges of amorphous Al₂O₃, eV": {"over_valence": 4.62, "under_conduction": 0.82}, "eV in a cell of twice the area": 0.68}}, {"charges": "0/−1", "eV": {"HSE06": 0.65, "HISS": 0.92, "TASK": 0.33, "r²SCAN": 0.43}, "against GaAs": {"in the gap": ["HSE06", "HISS", "TASK", "r²SCAN"]}, "in_HSE06": {"both_charges_can_be_the_lowest": false, "mass_weighted_distortion_angstrom_root_u": 12.6, "note": "The two charges differ in their bonds, so the distortion and any relaxation energy include that rebonding, which may have a barrier.", "from the edges of GaAs, eV": {"over_valence": 0.65, "under_conduction": 0.6}, "from the edges of amorphous Al₂O₃, eV": {"over_valence": 4.57, "under_conduction": 0.87}, "at the fixed atoms of charge 0": {"vertical_level_eV": 1.09, "relaxation_energy_eV": 0.44}, "at the fixed atoms of charge −1": {"vertical_level_eV": 0.11, "relaxation_energy_eV": 0.54}, "eV in a cell of twice the area": 0.55}}, {"charges": "−1/−2", "eV": {"HSE06": 1.23, "HISS": 1.49, "TASK": 1.48, "r²SCAN": 0.82}, "against GaAs": {"in the gap": ["HSE06", "HISS", "TASK", "r²SCAN"]}, "in_HSE06": {"both_charges_can_be_the_lowest": false, "mass_weighted_distortion_angstrom_root_u": 17.1, "note": "The two charges differ in their bonds, so the distortion and any relaxation energy include that rebonding, which may have a barrier.", "from the edges of GaAs, eV": {"over_valence": 1.23, "under_conduction": 0.02}, "from the edges of amorphous Al₂O₃, eV": {"over_valence": 5.14, "under_conduction": 0.29}, "at the fixed atoms of charge −2": {"vertical_level_eV": 0.56, "relaxation_energy_eV": 0.67}, "eV in a cell of twice the area": 1.47}}, {"charges": "−1/−3", "eV": {"HSE06": 0.96, "HISS": 1.12, "TASK": 1.02, "r²SCAN": 0.64}, "against GaAs": {"in the gap": ["HSE06", "HISS", "TASK", "r²SCAN"]}, "in_HSE06": {"both_charges_can_be_the_lowest": true, "mass_weighted_distortion_angstrom_root_u": 22.4, "note": "The two charges differ in their bonds, so the distortion and any relaxation energy include that rebonding, which may have a barrier.", "from the edges of GaAs, eV": {"over_valence": 0.96, "under_conduction": 0.29}, "from the edges of amorphous Al₂O₃, eV": {"over_valence": 4.88, "under_conduction": 0.56}, "eV in a cell of twice the area": 1.11}}, {"charges": "−2/−3", "eV": {"HSE06": 0.69, "HISS": 0.76, "TASK": 0.56, "r²SCAN": 0.46}, "against GaAs": {"in the gap": ["HSE06", "HISS", "TASK", "r²SCAN"]}, "in_HSE06": {"both_charges_can_be_the_lowest": false, "from the edges of GaAs, eV": {"over_valence": 0.69, "under_conduction": 0.55}, "from the edges of amorphous Al₂O₃, eV": {"over_valence": 4.61, "under_conduction": 0.83}, "at the fixed atoms of charge −2": {"relaxation_energy_eV": 0.45}, "at the fixed atoms of charge −3": {"vertical_level_eV": 0.53, "relaxation_energy_eV": 0.16}, "eV in a cell of twice the area": 0.74}}], "U = E(q+1) + E(q−1) − 2E(q), in eV, by q": {"+2": {"HSE06": -0.4, "HISS": -0.3, "TASK": -0.48, "r²SCAN": -0.32}, "+1": {"HSE06": 1.04, "HISS": 1.03, "TASK": 1.23, "r²SCAN": 0.94}, "0": {"HSE06": -0.1, "HISS": -0.09, "TASK": -0.3, "r²SCAN": -0.05}, "−1": {"HSE06": 0.57, "HISS": 0.57, "TASK": 1.15, "r²SCAN": 0.39}, "−2": {"HSE06": -0.53, "HISS": -0.73, "TASK": -0.92, "r²SCAN": -0.37}}, "charge_states": [{"charge": "+3", "formation_energy_eV": {"HSE06": 3.08, "HISS": 2.95, "r²SCAN": 3.78}, "in_HSE06": {"net_spin_moment_mu_B": 0, "atoms": [{"atom": "Ga48", "bonds_angstrom": {"As38": 2.377, "As39": 2.38, "As56": 2.393}, "bond_angles_degrees": [116.1, 118.9, 119.8], "iao_charge": 0.24, "iao_charge_in_the_clean_stack": 0.08}, {"atom": "Ga45", "bonds_angstrom": {"As37": 2.384, "As34": 2.39, "As50": 2.397}, "bond_angles_degrees": [117.8, 117.9, 120.1], "iao_charge": 0.25, "iao_charge_in_the_clean_stack": 0.08}, {"atom": "Ga63", "bonds_angstrom": {"As66": 2.38, "As71": 2.393, "As52": 2.394}, "bond_angles_degrees": [117.4, 118.4, 119.8], "iao_charge": 0.23, "iao_charge_in_the_clean_stack": 0.08}, {"atom": "Ga62", "bonds_angstrom": {"As69": 2.384, "As70": 2.386, "As54": 2.403}, "bond_angles_degrees": [117.9, 118.3, 119.4], "iao_charge": 0.24, "iao_charge_in_the_clean_stack": 0.08}], "distances_across_the_defect_angstrom": {"Ga48–Ga45": 4.83, "Ga48–Ga63": 4.84, "Ga63–Ga62": 4.86, "Ga48–Ga62": 4.87, "Ga45–Ga63": 4.89, "Ga45–Ga62": 4.92}, "largest_move_of_a_host_atom_angstrom": {"within 5 Å": 0.55, "beyond": 0.11}, "localised_orbitals": [{"eV": 0.49, "spin": "both", "filling": 0.0, "share_on_the_near_atoms": 0.69, "largest_shares": {"Ga63": 0.14, "Ga62": 0.14, "Ga45": 0.12, "Ga48": 0.11}}, {"eV": 1.22, "spin": "both", "filling": 0.0, "share_on_the_near_atoms": 0.47, "largest_shares": {"Ga45": 0.17, "Ga48": 0.11, "Ga42": 0.04, "Ga43": 0.03}}, {"eV": 1.62, "spin": "both", "filling": 0.0, "share_on_the_near_atoms": 0.49, "largest_shares": {"Ga63": 0.16, "Ga62": 0.15, "As51": 0.03, "As87": 0.03}}], "included_correction_for_periodic_images_eV": 0.42, "near_atoms_angstrom": {"Ga62": [1.72, -1.69, 1.73], "Ga45": [-1.72, -1.65, -1.78], "Ga63": [-1.68, 1.78, 1.71], "Ga48": [1.73, 1.73, -1.73], "As50": [-2.82, -2.81, 0.0], "As66": [-2.82, 0.01, 2.83], "As70": [2.81, 0.12, 2.84], "As39": [-0.06, 2.81, -2.87], "As37": [0.06, -2.77, -2.91], "As54": [2.86, -2.84, -0.05], "As52": [-2.84, 2.9, -0.06], "As38": [2.84, 0.0, -2.91], "As71": [0.1, 2.89, 2.86], "As69": [0.01, -2.86, 2.91], "As34": [-2.84, 0.11, -2.95], "As56": [2.9, 2.9, 0.0], "Ga77": [-1.33, -1.3, 4.28]}}, "change of HSE06's formation energy in a cell of twice the area, eV": 0.0}, {"charge": "+2", "formation_energy_eV": {"HSE06": 3.2, "HISS": 3.23, "r²SCAN": 3.63}, "in_HSE06": {"net_spin_moment_mu_B": 1, "atoms": [{"atom": "Ga48", "bonds_angstrom": {"As38": 2.394, "As39": 2.397, "As56": 2.405}, "bond_angles_degrees": [113.7, 116.3, 117.5], "iao_charge": 0.18, "iao_charge_in_the_clean_stack": 0.08}, {"atom": "Ga45", "bonds_angstrom": {"As37": 2.399, "As50": 2.405, "As34": 2.405}, "bond_angles_degrees": [115.6, 116.1, 118.3], "iao_charge": 0.19, "iao_charge_in_the_clean_stack": 0.08}, {"atom": "Ga63", "bonds_angstrom": {"As66": 2.41, "As71": 2.424, "As52": 2.427}, "bond_angles_degrees": [112.2, 113.3, 114.4], "iao_charge": 0.09, "iao_charge_in_the_clean_stack": 0.08}, {"atom": "Ga62", "bonds_angstrom": {"As69": 2.409, "As70": 2.411, "As54": 2.429}, "bond_angles_degrees": [113.3, 113.7, 114.9], "iao_charge": 0.11, "iao_charge_in_the_clean_stack": 0.08}], "distances_across_the_defect_angstrom": {"Ga63–Ga62": 4.28, "Ga48–Ga63": 4.37, "Ga48–Ga62": 4.44, "Ga45–Ga63": 4.44, "Ga45–Ga62": 4.5, "Ga48–Ga45": 4.55}, "largest_move_of_a_host_atom_angstrom": {"within 5 Å": 0.35, "beyond": 0.07}, "hirshfeld_spins": {"Ga63": 0.21, "Ga62": 0.18, "Ga48": 0.1, "Ga45": 0.09}, "hyperfine_couplings_MHz": [{"atom": "Ga63", "isotope": "Ga-69", "isotropic": 218.7, "principal_values": [178.1, 178.4, 299.5]}, {"atom": "Ga62", "isotope": "Ga-69", "isotropic": 148.6, "principal_values": [114.1, 114.6, 217.0]}, {"atom": "Ga48", "isotope": "Ga-69", "isotropic": 22.7, "principal_values": [6.8, 7.0, 54.4]}, {"atom": "Ga45", "isotope": "Ga-69", "isotropic": 23.6, "principal_values": [9.0, 9.2, 52.8]}], "localised_orbitals": [{"eV": -0.31, "spin": "up", "filling": 1.0, "share_on_the_near_atoms": 0.71, "largest_shares": {"Ga63": 0.18, "Ga62": 0.16, "Ga48": 0.09, "Ga45": 0.08}}, {"eV": 0.43, "spin": "down", "filling": 0.0, "share_on_the_near_atoms": 0.72, "largest_shares": {"Ga63": 0.16, "Ga62": 0.15, "Ga48": 0.1, "Ga45": 0.1}}, {"eV": 1.09, "spin": "up", "filling": 0.0, "share_on_the_near_atoms": 0.42, "largest_shares": {"Ga45": 0.14, "Ga48": 0.12, "As1": 0.04, "As8": 0.03}}, {"eV": 1.25, "spin": "up", "filling": 0.0, "share_on_the_near_atoms": 0.35, "largest_shares": {"Ga45": 0.11, "Ga48": 0.08, "As1": 0.06, "As8": 0.04}}], "included_correction_for_periodic_images_eV": 0.18, "near_atoms_angstrom": {"Ga63": [-1.47, 1.55, 1.5], "Ga62": [1.53, -1.5, 1.54], "Ga48": [1.62, 1.63, -1.6], "Ga45": [-1.62, -1.56, -1.67], "As66": [-2.8, 0.03, 2.8], "As70": [2.8, 0.1, 2.83], "As50": [-2.82, -2.82, 0.0], "As54": [2.83, -2.82, -0.03], "As37": [0.05, -2.77, -2.89], "As39": [-0.05, 2.8, -2.86], "As52": [-2.81, 2.86, -0.04], "As71": [0.08, 2.86, 2.83], "As69": [0.02, -2.83, 2.87], "As38": [2.83, 0.01, -2.88], "As34": [-2.83, 0.1, -2.92], "As56": [2.89, 2.89, 0.0], "Ga77": [-1.35, -1.32, 4.24]}}, "change of HSE06's formation energy in a cell of twice the area, eV": 0.02}, {"charge": "+1", "formation_energy_eV": {"HSE06": 2.92, "HISS": 3.21, "r²SCAN": 3.18}, "in_HSE06": {"net_spin_moment_mu_B": 0, "atoms": [{"atom": "Ga48", "bonds_angstrom": {"As39": 2.498, "As56": 2.508, "As38": 2.597}, "bond_angles_degrees": [95.5, 95.9, 104.7], "iao_charge": -0.01, "iao_charge_in_the_clean_stack": 0.08}, {"atom": "Ga45", "bonds_angstrom": {"As37": 2.391, "As34": 2.399, "As50": 2.401}, "bond_angles_degrees": [116.1, 117.4, 119.6], "iao_charge": 0.23, "iao_charge_in_the_clean_stack": 0.08}, {"atom": "Ga63", "bonds_angstrom": {"As71": 2.499, "As52": 2.503, "As66": 2.579}, "bond_angles_degrees": [96.7, 97.6, 106.1], "iao_charge": 0.0, "iao_charge_in_the_clean_stack": 0.08}, {"atom": "Ga62", "bonds_angstrom": {"As70": 2.394, "As69": 2.394, "As54": 2.406}, "bond_angles_degrees": [115.6, 117.0, 118.4], "iao_charge": 0.2, "iao_charge_in_the_clean_stack": 0.08}], "distances_across_the_defect_angstrom": {"Ga48–Ga63": 2.92, "Ga48–Ga62": 4.05, "Ga48–Ga45": 4.09, "Ga63–Ga62": 4.09, "Ga45–Ga63": 4.15, "Ga45–Ga62": 4.77}, "largest_move_of_a_host_atom_angstrom": {"within 5 Å": 0.54, "beyond": 0.18}, "localised_orbitals": [{"eV": 1.15, "spin": "both", "filling": 0.0, "share_on_the_near_atoms": 0.49, "largest_shares": {"Ga45": 0.14, "Ga48": 0.09, "Ga63": 0.06, "Ga62": 0.05}}, {"eV": 1.45, "spin": "both", "filling": 0.0, "share_on_the_near_atoms": 0.38, "largest_shares": {"Ga63": 0.08, "Ga48": 0.07, "Ga45": 0.07, "As1": 0.04}}, {"eV": 1.63, "spin": "both", "filling": 0.0, "share_on_the_near_atoms": 0.45, "largest_shares": {"Ga62": 0.18, "Ga45": 0.05, "As70": 0.03, "As54": 0.03}}], "included_correction_for_periodic_images_eV": 0.04, "near_atoms_angstrom": {"Ga48": [1.04, 1.35, -1.04], "Ga63": [-1.01, 1.4, 1.03], "Ga62": [1.68, -1.62, 1.65], "Ga45": [-1.69, -1.62, -1.73], "As66": [-2.6, 0.11, 2.6], "As38": [2.62, 0.1, -2.68], "As39": [-0.04, 2.77, -2.79], "As52": [-2.75, 2.83, -0.04], "As71": [0.09, 2.82, 2.77], "As56": [2.81, 2.81, -0.04], "As50": [-2.83, -2.84, -0.01], "As37": [0.04, -2.79, -2.89], "As70": [2.85, 0.1, 2.83], "As69": [0.04, -2.86, 2.87], "As54": [2.87, -2.85, -0.05], "As34": [-2.86, 0.1, -2.93], "Ga77": [-1.33, -1.28, 4.17]}}, "change of HSE06's formation energy in a cell of twice the area, eV": 0.03, "higher_forms_without_the_electronic_search": {"r²SCAN": [{"eV_higher": 0.04, "net_spin_moment_mu_B": 0}, {"eV_higher": 0.1, "net_spin_moment_mu_B": 0}]}}, {"charge": "0", "formation_energy_eV": {"HSE06": 3.68, "HISS": 4.21, "r²SCAN": 3.66}, "in_HSE06": {"net_spin_moment_mu_B": 1, "atoms": [{"atom": "Ga48", "bonds_angstrom": {"As39": 2.496, "As56": 2.508, "As38": 2.598, "Ga63": 2.841}, "bond_angles_degrees": [95.8, 96.2, 100.7, 103.8, 105.8, 149.3], "iao_charge": 0.0, "iao_charge_in_the_clean_stack": 0.08}, {"atom": "Ga45", "bonds_angstrom": {"As50": 2.469, "As34": 2.487, "As37": 2.49}, "bond_angles_degrees": [104.0, 104.8, 108.7], "iao_charge": -0.01, "iao_charge_in_the_clean_stack": 0.08}, {"atom": "Ga63", "bonds_angstrom": {"As52": 2.513, "As71": 2.549, "As66": 2.616, "Ga48": 2.841}, "bond_angles_degrees": [94.3, 95.3, 100.9, 102.7, 103.4, 153.0], "iao_charge": 0.0, "iao_charge_in_the_clean_stack": 0.08}, {"atom": "Ga62", "bonds_angstrom": {"As69": 2.397, "As70": 2.403, "As54": 2.404}, "bond_angles_degrees": [116.2, 116.8, 117.8], "iao_charge": 0.2, "iao_charge_in_the_clean_stack": 0.08}], "distances_across_the_defect_angstrom": {"Ga48–Ga63": 2.84, "Ga45–Ga63": 3.45, "Ga48–Ga45": 3.58, "Ga63–Ga62": 4.04, "Ga48–Ga62": 4.08, "Ga45–Ga62": 4.26}, "new_bonds_angstrom": {"Ga48–Ga63": 2.84}, "largest_move_of_a_host_atom_angstrom": {"within 5 Å": 0.64, "beyond": 0.2}, "hirshfeld_spins": {"Ga45": 0.33, "Ga48": 0.09, "As50": 0.06, "As34": 0.05}, "hyperfine_couplings_MHz": [{"atom": "Ga45", "isotope": "Ga-69", "isotropic": 1896.4, "principal_values": [1831.5, 1833.2, 2024.5]}, {"atom": "Ga48", "isotope": "Ga-69", "isotropic": 692.1, "principal_values": [675.7, 682.9, 717.6]}, {"atom": "As50", "isotope": "As-75", "isotropic": 167.3, "principal_values": [150.8, 157.2, 194.1]}, {"atom": "As34", "isotope": "As-75", "isotropic": 111.2, "principal_values": [95.3, 98.9, 139.6]}], "localised_orbitals": [{"eV": 0.39, "spin": "up", "filling": 1.0, "share_on_the_near_atoms": 0.65, "largest_shares": {"Ga45": 0.26, "Ga48": 0.08, "As50": 0.05, "As34": 0.05}}, {"eV": 1.14, "spin": "down", "filling": 0.0, "share_on_the_near_atoms": 0.57, "largest_shares": {"Ga45": 0.2, "Ga48": 0.09, "Ga63": 0.05, "As50": 0.04}}, {"eV": 1.4, "spin": "up", "filling": 0.0, "share_on_the_near_atoms": 0.35, "largest_shares": {"Ga63": 0.08, "Ga48": 0.08, "As1": 0.06, "As8": 0.04}}, {"eV": 1.63, "spin": "down", "filling": 0.0, "share_on_the_near_atoms": 0.36, "largest_shares": {"Ga63": 0.07, "Ga48": 0.07, "Ga45": 0.05, "As1": 0.05}}], "included_correction_for_periodic_images_eV": 0.0, "near_atoms_angstrom": {"Ga63": [-0.98, 1.33, 0.93], "Ga48": [1.05, 1.38, -1.05], "Ga45": [-1.37, -1.25, -1.34], "Ga62": [1.67, -1.65, 1.62], "As66": [-2.59, 0.1, 2.58], "As38": [2.62, 0.09, -2.68], "As71": [0.07, 2.78, 2.74], "As37": [-0.02, -2.73, -2.81], "As52": [-2.75, 2.81, -0.06], "As39": [-0.05, 2.77, -2.81], "As50": [-2.79, -2.81, -0.06], "As70": [2.85, 0.08, 2.81], "As56": [2.83, 2.83, -0.05], "As34": [-2.82, 0.05, -2.89], "As69": [0.03, -2.88, 2.86], "As54": [2.87, -2.87, -0.06], "Ga77": [-1.34, -1.29, 4.15]}}, "change of HSE06's formation energy in a cell of twice the area, eV": 0.1}, {"charge": "−1", "formation_energy_eV": {"HSE06": 4.33, "HISS": 5.13, "r²SCAN": 4.09}, "in_HSE06": {"net_spin_moment_mu_B": 0, "atoms": [{"atom": "Ga48", "bonds_angstrom": {"As56": 2.482, "As39": 2.485, "As38": 2.675, "Ga63": 2.775}, "bond_angles_degrees": [93.9, 94.3, 102.6, 104.6, 107.3, 149.7], "iao_charge": 0.0, "iao_charge_in_the_clean_stack": 0.08}, {"atom": "Ga45", "bonds_angstrom": {"As50": 2.473, "As37": 2.486, "As34": 2.711, "Ga62": 2.803}, "bond_angles_degrees": [94.3, 95.8, 103.0, 103.4, 106.7, 148.9], "iao_charge": 0.01, "iao_charge_in_the_clean_stack": 0.08}, {"atom": "Ga63", "bonds_angstrom": {"As71": 2.482, "As52": 2.489, "As66": 2.663, "Ga48": 2.775}, "bond_angles_degrees": [94.5, 96.2, 102.8, 103.5, 108.3, 147.9], "iao_charge": 0.03, "iao_charge_in_the_clean_stack": 0.08}, {"atom": "Ga62", "bonds_angstrom": {"As69": 2.474, "As54": 2.49, "As70": 2.663, "Ga45": 2.803}, "bond_angles_degrees": [95.6, 96.2, 103.0, 104.2, 106.9, 146.7], "iao_charge": 0.03, "iao_charge_in_the_clean_stack": 0.08}, {"atom": "Al180", "bonds_angstrom": {"O196": 1.907, "O225": 1.927, "O215": 1.939, "O202": 2.173, "As6": 2.476}, "iao_charge": 1.1, "iao_charge_in_the_clean_stack": 1.12}, {"atom": "O194", "bonds_angstrom": {"Al223": 1.68, "Al216": 1.683}, "bond_angles_degrees": [140.3], "iao_charge": -0.95, "iao_charge_in_the_clean_stack": -0.91}, {"atom": "O215", "bonds_angstrom": {"Al117": 1.741, "Al184": 1.844, "Al180": 1.939}, "bond_angles_degrees": [98.3, 99.9, 159.8], "iao_charge": -0.89, "iao_charge_in_the_clean_stack": -0.88}, {"atom": "Al223", "bonds_angstrom": {"O194": 1.68, "O181": 1.785, "O142": 1.842, "O146": 1.892}, "bond_angles_degrees": [97.6, 98.3, 104.3, 109.7, 112.4, 134.4], "iao_charge": 1.34, "iao_charge_in_the_clean_stack": 1.34}], "distances_across_the_defect_angstrom": {"Ga48–Ga63": 2.77, "Ga45–Ga62": 2.8, "Ga48–Ga45": 3.57, "Ga45–Ga63": 3.58, "Ga48–Ga62": 3.58, "Ga63–Ga62": 3.6}, "new_bonds_angstrom": {"Ga45–Ga62": 2.8, "Ga48–Ga63": 2.77}, "broken_bonds_angstrom": {"Al180–O194": 2.78, "O215–Al223": 2.57}, "largest_move_of_a_host_atom_angstrom": {"within 5 Å": 0.65, "beyond": 0.39}, "localised_orbitals": [{"eV": 0.15, "spin": "both", "filling": 1.0, "share_on_the_near_atoms": 0.59, "largest_shares": {"Ga48": 0.09, "Ga45": 0.08, "Ga63": 0.06, "Ga62": 0.06}}, {"eV": 1.68, "spin": "both", "filling": 0.0, "share_on_the_near_atoms": 0.49, "largest_shares": {"Ga45": 0.1, "Ga62": 0.1, "Ga63": 0.05, "Ga48": 0.04}}, {"eV": 1.75, "spin": "both", "filling": 0.0, "share_on_the_near_atoms": 0.37, "largest_shares": {"Ga63": 0.08, "Ga48": 0.08, "As1": 0.04, "Ga45": 0.03}}], "included_correction_for_periodic_images_eV": 0.03, "near_atoms_angstrom": {"Ga45": [-0.99, -1.46, -0.98], "Ga48": [1.01, 1.5, -0.96], "Ga62": [0.99, -1.49, 1.0], "Ga63": [-0.96, 1.53, 0.99], "As70": [2.58, -0.05, 2.59], "As66": [-2.59, 0.14, 2.57], "As38": [2.6, 0.13, -2.61], "As34": [-2.59, -0.04, -2.64], "As37": [0.03, -2.8, -2.81], "As39": [-0.03, 2.82, -2.8], "As50": [-2.8, -2.84, -0.01], "As54": [2.8, -2.84, -0.03], "As52": [-2.79, 2.88, -0.04], "As71": [0.08, 2.88, 2.8], "As69": [0.02, -2.86, 2.82], "As56": [2.85, 2.87, -0.02], "Ga77": [-1.36, -1.31, 4.11], "As6": [2.57, -0.45, -8.65], "O202": [1.53, 0.43, -11.32], "Al180": [3.61, 0.01, -10.85], "O215": [3.6, 1.87, -11.41], "Al117": [1.92, 2.04, -11.85], "O225": [4.17, -1.71, -11.51], "O196": [5.48, 0.32, -11.07], "Al184": [5.42, 2.17, -11.37], "O146": [2.11, 2.05, -13.63], "O194": [3.69, -0.12, -13.62], "O181": [5.48, 2.06, -13.31], "Al223": [3.9, 1.52, -13.93], "Al216": [4.38, -1.61, -14.01], "O142": [4.09, 1.53, 15.67]}}, "change of HSE06's formation energy in a cell of twice the area, eV": -0.01, "higher_forms_without_the_electronic_search": {"HSE06": [{"eV_higher": 0.03, "net_spin_moment_mu_B": 0, "new_bonds_angstrom": {"Ga45–Ga63": 2.64, "Ga48–Ga63": 2.66}, "broken_bonds_angstrom": {"Ga63–As71": 2.95}}], "r²SCAN": [{"eV_higher": 0.06, "net_spin_moment_mu_B": 0, "new_bonds_angstrom": {"Ga45–Ga62": 2.7, "Ga48–Ga62": 2.63}, "broken_bonds_angstrom": {"Ga62–As69": 2.89}}, {"eV_higher": 0.15, "net_spin_moment_mu_B": 0, "new_bonds_angstrom": {"Ga45–Ga48": 2.57, "Ga48–Ga63": 2.65}, "broken_bonds_angstrom": {"Ga48–As56": 3.15}}, {"eV_higher": 0.21, "net_spin_moment_mu_B": 0, "new_bonds_angstrom": {"Ga45–Ga48": 2.75}}]}}, {"charge": "−2", "formation_energy_eV": {"HSE06": 5.56, "HISS": 6.62, "r²SCAN": 4.91}, "in_HSE06": {"net_spin_moment_mu_B": 1, "atoms": [{"atom": "Ga48", "bonds_angstrom": {"As56": 2.448, "As39": 2.5, "As38": 2.534, "Ga63": 2.557}, "bond_angles_degrees": [99.7, 103.3, 104.6, 110.3, 114.9, 122.7], "iao_charge": -0.01, "iao_charge_in_the_clean_stack": 0.08}, {"atom": "Ga45", "bonds_angstrom": {"As50": 2.444, "As34": 2.496, "Ga63": 2.519, "As37": 2.53}, "bond_angles_degrees": [102.6, 103.6, 107.0, 109.7, 112.6, 121.4], "iao_charge": -0.02, "iao_charge_in_the_clean_stack": 0.08}, {"atom": "Ga63", "bonds_angstrom": {"Ga45": 2.519, "Ga48": 2.557, "Ga62": 2.78}, "bond_angles_degrees": [91.9, 96.3, 100.0], "iao_charge": -0.06, "iao_charge_in_the_clean_stack": 0.08}, {"atom": "Ga62", "bonds_angstrom": {"As70": 2.454, "As69": 2.455, "As54": 2.515, "Ga63": 2.78}, "bond_angles_degrees": [105.2, 106.1, 106.5, 107.1, 111.2, 120.7], "iao_charge": 0.05, "iao_charge_in_the_clean_stack": 0.08}, {"atom": "As52", "bonds_angstrom": {"Ga47": 2.439, "Ga44": 2.441, "Ga60": 2.497}, "bond_angles_degrees": [102.5, 102.5, 105.7], "iao_charge": -0.11, "iao_charge_in_the_clean_stack": -0.08}, {"atom": "As66", "bonds_angstrom": {"Ga77": 2.434, "Ga58": 2.464, "Ga76": 2.497}, "bond_angles_degrees": [100.2, 100.4, 104.4], "iao_charge": -0.13, "iao_charge_in_the_clean_stack": -0.08}, {"atom": "As71", "bonds_angstrom": {"Ga79": 2.446, "Ga64": 2.446, "Ga80": 2.45}, "bond_angles_degrees": [99.4, 101.7, 106.1], "iao_charge": -0.16, "iao_charge_in_the_clean_stack": -0.08}], "distances_across_the_defect_angstrom": {"Ga45–Ga63": 2.52, "Ga48–Ga63": 2.56, "Ga63–Ga62": 2.78, "Ga48–Ga62": 3.84, "Ga48–Ga45": 3.89, "Ga45–Ga62": 3.95}, "new_bonds_angstrom": {"Ga45–Ga63": 2.52, "Ga48–Ga63": 2.56, "Ga62–Ga63": 2.78}, "broken_bonds_angstrom": {"As52–Ga63": 3.07, "Ga63–As66": 3.04, "Ga63–As71": 3.23}, "largest_move_of_a_host_atom_angstrom": {"within 5 Å": 1.72, "beyond": 0.23}, "hirshfeld_spins": {"Ga62": 0.2, "Ga63": 0.16, "Ga48": 0.07, "As69": 0.05}, "hyperfine_couplings_MHz": [{"atom": "Ga62", "isotope": "Ga-69", "isotropic": 620.7, "principal_values": [560.9, 564.2, 736.9]}, {"atom": "Ga48", "isotope": "Ga-69", "isotropic": 347.3, "principal_values": [329.3, 333.3, 379.5]}, {"atom": "Ga63", "isotope": "Ga-69", "isotropic": -172.6, "principal_values": [-224.0, -217.5, -76.4]}, {"atom": "As52", "isotope": "As-75", "isotropic": 152.9, "principal_values": [135.7, 137.2, 185.9]}], "localised_orbitals": [{"eV": 0.28, "spin": "up", "filling": 1.0, "share_on_the_near_atoms": 0.61, "largest_shares": {"Ga45": 0.11, "Ga63": 0.11, "Ga48": 0.09, "As71": 0.08}}, {"eV": 0.36, "spin": "down", "filling": 1.0, "share_on_the_near_atoms": 0.62, "largest_shares": {"Ga45": 0.12, "Ga63": 0.12, "Ga48": 0.1, "As71": 0.07}}, {"eV": 0.58, "spin": "up", "filling": 1.0, "share_on_the_near_atoms": 0.64, "largest_shares": {"Ga62": 0.14, "Ga63": 0.11, "As52": 0.07, "Ga48": 0.05}}, {"eV": 1.21, "spin": "down", "filling": 0.0, "share_on_the_near_atoms": 0.64, "largest_shares": {"Ga62": 0.16, "Ga63": 0.14, "Ga48": 0.06, "As69": 0.04}}, {"eV": 2.1, "spin": "down", "filling": 0.0, "share_on_the_near_atoms": 0.35, "largest_shares": {"Ga63": 0.12, "As97": 0.05, "Ga92": 0.05, "Ga62": 0.04}}], "included_correction_for_periodic_images_eV": 0.12, "near_atoms_angstrom": {"Ga63": [-0.52, 0.43, 0.35], "Ga48": [1.26, 1.47, -1.16], "Ga45": [-1.52, -1.24, -1.25], "Ga62": [1.33, -1.31, 1.48], "As66": [-2.56, 0.11, 2.57], "As52": [-2.62, 2.64, 0.03], "As71": [-0.03, 2.62, 2.66], "As37": [-0.07, -2.68, -2.74], "As38": [2.7, 0.1, -2.73], "As54": [2.77, -2.77, 0.03], "As39": [-0.03, 2.81, -2.83], "As70": [2.83, 0.06, 2.85], "As50": [-2.87, -2.86, -0.02], "As69": [0.04, -2.87, 2.87], "As56": [2.89, 2.89, -0.01], "As34": [-2.87, 0.06, -2.9], "Ga77": [-1.39, -1.32, 4.15], "Ga58": [-4.17, -1.39, 1.46], "Ga64": [1.41, 4.2, 1.47], "Ga44": [-4.21, 1.48, -1.41], "Ga47": [-1.46, 4.23, -1.42], "Ga80": [1.4, 1.49, 4.3], "Ga76": [-4.09, 1.33, 4.13], "Ga60": [-4.11, 4.13, 1.38], "Ga79": [-1.26, 4.2, 4.08]}}, "change of HSE06's formation energy in a cell of twice the area, eV": 0.23, "higher_forms_without_the_electronic_search": {"r²SCAN": [{"eV_higher": 0.03, "net_spin_moment_mu_B": 1, "new_bonds_angstrom": {"Ga45–Ga62": 2.45, "Ga48–Ga62": 2.42, "Ga62–Ga63": 2.55}, "broken_bonds_angstrom": {"As54–Ga62": 3.72, "Ga62–As69": 3.7, "Ga62–As70": 3.57}}, {"eV_higher": 0.15, "net_spin_moment_mu_B": 1, "new_bonds_angstrom": {"Ga45–Ga48": 2.41, "Ga48–Ga62": 2.51, "Ga48–Ga63": 2.48}, "broken_bonds_angstrom": {"As38–Ga48": 3.64, "As39–Ga48": 3.5, "Ga48–As56": 3.75}}, {"eV_higher": 0.25, "net_spin_moment_mu_B": 1, "new_bonds_angstrom": {"Ga45–Ga48": 2.81, "Ga62–Ga63": 2.81}}]}}, {"charge": "−3", "formation_energy_eV": {"HSE06": 6.25, "HISS": 7.38, "r²SCAN": 5.37}, "in_HSE06": {"net_spin_moment_mu_B": 0, "atoms": [{"atom": "Ga48", "bonds_angstrom": {"Ga63": 2.416, "As56": 2.454, "As39": 2.468, "As38": 2.506}, "bond_angles_degrees": [104.6, 105.2, 107.2, 111.4, 113.5, 114.1], "iao_charge": -0.03, "iao_charge_in_the_clean_stack": 0.08}, {"atom": "Ga45", "bonds_angstrom": {"Ga63": 2.413, "As50": 2.454, "As34": 2.473, "As37": 2.513}, "bond_angles_degrees": [105.1, 105.5, 106.5, 110.3, 113.3, 115.3], "iao_charge": -0.03, "iao_charge_in_the_clean_stack": 0.08}, {"atom": "Ga63", "bonds_angstrom": {"Ga45": 2.413, "Ga48": 2.416, "Ga62": 2.418}, "bond_angles_degrees": [110.1, 113.2, 115.5], "iao_charge": -0.04, "iao_charge_in_the_clean_stack": 0.08}, {"atom": "Ga62", "bonds_angstrom": {"Ga63": 2.418, "As69": 2.444, "As70": 2.455, "As54": 2.531}, "bond_angles_degrees": [105.0, 106.2, 106.7, 112.0, 112.1, 114.2], "iao_charge": -0.03, "iao_charge_in_the_clean_stack": 0.08}, {"atom": "As52", "bonds_angstrom": {"Ga47": 2.431, "Ga44": 2.431, "Ga60": 2.454}, "bond_angles_degrees": [101.9, 102.3, 104.3], "iao_charge": -0.17, "iao_charge_in_the_clean_stack": -0.08}, {"atom": "As66", "bonds_angstrom": {"Ga77": 2.435, "Ga76": 2.458, "Ga58": 2.462}, "bond_angles_degrees": [99.7, 100.6, 102.6], "iao_charge": -0.17, "iao_charge_in_the_clean_stack": -0.08}, {"atom": "As71", "bonds_angstrom": {"Ga79": 2.434, "Ga80": 2.453, "Ga64": 2.454}, "bond_angles_degrees": [98.9, 102.0, 105.1], "iao_charge": -0.17, "iao_charge_in_the_clean_stack": -0.08}], "distances_across_the_defect_angstrom": {"Ga45–Ga63": 2.41, "Ga48–Ga63": 2.42, "Ga63–Ga62": 2.42, "Ga48–Ga45": 3.96, "Ga48–Ga62": 4.03, "Ga45–Ga62": 4.09}, "new_bonds_angstrom": {"Ga45–Ga63": 2.41, "Ga48–Ga63": 2.42, "Ga62–Ga63": 2.42}, "broken_bonds_angstrom": {"As52–Ga63": 3.78, "Ga63–As66": 3.66, "Ga63–As71": 3.73}, "largest_move_of_a_host_atom_angstrom": {"within 5 Å": 2.46, "beyond": 0.21}, "localised_orbitals": [{"eV": 0.36, "spin": "both", "filling": 1.0, "share_on_the_near_atoms": 0.59, "largest_shares": {"Ga63": 0.12, "Ga45": 0.09, "Ga48": 0.08, "As71": 0.07}}, {"eV": 0.59, "spin": "both", "filling": 1.0, "share_on_the_near_atoms": 0.6, "largest_shares": {"Ga63": 0.11, "As52": 0.11, "Ga62": 0.09, "As66": 0.04}}], "included_correction_for_periodic_images_eV": 0.26, "near_atoms_angstrom": {"Ga63": [0.0, -0.03, 0.04], "Ga48": [1.31, 1.49, -1.31], "Ga45": [-1.52, -1.28, -1.37], "Ga62": [1.34, -1.36, 1.56], "As66": [-2.58, 0.16, 2.62], "As71": [-0.07, 2.6, 2.69], "As52": [-2.64, 2.66, 0.08], "As37": [-0.05, -2.73, -2.8], "As38": [2.76, 0.09, -2.8], "As54": [2.79, -2.79, 0.07], "As50": [-2.85, -2.83, -0.01], "As39": [-0.04, 2.85, -2.86], "As56": [2.87, 2.88, -0.01], "As70": [2.85, 0.03, 2.9], "As34": [-2.89, 0.08, -2.91], "As69": [0.04, -2.9, 2.94], "Ga77": [-1.41, -1.32, 4.16], "Ga58": [-4.16, -1.37, 1.5], "Ga64": [1.39, 4.17, 1.49], "Ga44": [-4.21, 1.51, -1.38], "Ga47": [-1.49, 4.23, -1.38], "Ga80": [1.39, 1.48, 4.31], "Ga79": [-1.26, 4.19, 4.09], "Ga76": [-4.13, 1.29, 4.16], "Ga60": [-4.13, 4.14, 1.36]}}, "change of HSE06's formation energy in a cell of twice the area, eV": 0.28, "higher_forms_without_the_electronic_search": {"r²SCAN": [{"eV_higher": 0.29, "net_spin_moment_mu_B": 0, "new_bonds_angstrom": {"Ga45–Ga48": 2.4, "Ga45–Ga62": 2.38, "Ga45–Ga63": 2.4}, "broken_bonds_angstrom": {"As34–Ga45": 3.9, "As37–Ga45": 3.76, "Ga45–As50": 3.78}}]}}], "to_add_to_HSE06's_formation_energies_eV": {"with As from GaAs that is in equilibrium with the element Ga": -0.93}, "charges_tried_and_not_held": {"r²SCAN": {"−4": "the charge or a change of bonds went elsewhere in the stack"}}, "agreement_of_the_functionals": {"formation_energies_of_one_sign": "7 of 7"}, "run_times": ["r²SCAN relaxation in our DFT code, 70 runs (241 to 242 atoms): 146 to 2,326 s each on 16 vCPUs (AMD EPYC, Intel Xeon, Intel Xeon 6975P-C).", "search of the defect's forms with the learned potential PET-MAD, 2 runs (241 atoms): 303 to 394 s each on 16 vCPUs (AMD EPYC).", "r²SCAN single point with a search for lower states in our DFT code, 8 runs (241 to 242 atoms): 100 to 224 s each on 32 vCPUs (AMD EPYC).", "r²SCAN rough single points on the proposed forms in our DFT code, 8 runs (241 atoms): 136 to 362 s each on 16 vCPUs (AMD EPYC, AMD EPYC 9R45, Intel Xeon).", "relaxations with a learned potential, and not DFT, 14 runs (241 atoms): 5 to 14 s each on one shared H100.", "HSE06 relaxation in our DFT code, 2 runs (242 to 484 atoms): 32 to 51 s each on one H200.", "HSE06 single point with a search for lower states in our DFT code (242 atoms): 48 s on one H200.", "HSE06 relaxation in our DFT code, 12 runs (241 atoms): 217 to 1,534 s each on 32 vCPUs (AMD EPYC, AMD EPYC 9755, Intel Xeon).", "HSE06 single point with a search for lower states in our DFT code, 17 runs (241 atoms): 908 to 2,798 s each on 32 vCPUs (AMD EPYC, Intel Xeon).", "HISS single point with a search for lower states in our DFT code, 7 runs (241 atoms): 846 to 1,670 s each on 32 vCPUs (AMD EPYC, Intel Xeon).", "HISS single point with a search for lower states in our DFT code (242 atoms): 74 s on one H200.", "TASK single point with a search for lower states in our DFT code, 8 runs (241 to 242 atoms): 99 to 370 s each on 32 vCPUs (AMD EPYC, Intel Xeon).", "HSE06 relaxation in our DFT code, 7 runs (483 atoms): 46 to 174 s each on one H100."]}